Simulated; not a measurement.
{"formula": "FeCo", "space_group": "Imma", "property": "magnetic ground state among collinear orders", "method": {"name": "r²SCAN", "program": "dft", "known_error": "On metals of V to Ni other than oxides and halides in our tests, it told rightly whether a magnet has a net moment or is an antiferromagnet in 82 of 96, made strong magnets' net moments 14% too large on average, and gave moments to 13 of 22 that have no magnetic order. Its competing phases and elements may have used any of our builds. Put on one zero, their energies agreed within 0.13 meV per atom in nine of ten, but about one magnetic run in fifty ended in another state."}, "notes": ["The moments are spins alone, and a site's is that within a sphere whose radius is about 0.4 of its atom's shortest bond.", "Moments that are too large can reverse the polarisation's sign, as they do in iron.", "r²SCAN puts the magnetic metals Cr, Fe and Co too low in energy beside many of their compounds, so one that has been made can seem unstable, most of all where that element is among its competing phases.", "In our tests r²SCAN made most magnetic metals' net moments too large, a few by over half. A weak moment can be several times too large, and even a large one may not be real."], "caution": "Some of these results are doubtful; see the notes after them.", "values": {"magnetic_order": "ferromagnetic", "kind_of_order_is_decided_in_this_method": true, "net_moment_μB_per_formula_unit": 4.71, "magnetisation_T": 2.41, "site_moments_μB": {"Fe": 2.97, "Co": 1.99}, "spin_polarisation_at_fermi_level_percent": -43, "list_of_orders": [{"order": "parallel spins", "energy_meV_per_magnetic_atom": 0}, {"order": "spins opposed in all of the Co–Co pairs at 2.45 Å, none of the Co–Fe pairs at 2.45 Å and none of the Fe–Fe pairs at 2.81 Å", "energy_meV_per_magnetic_atom": 215}, {"order": "spins opposed in none of the Co–Co pairs at 2.45 Å, 1/3 of the Co–Fe pairs at 2.45 Å and half of the Fe–Fe pairs at 2.81 Å", "energy_meV_per_magnetic_atom": 258}]}, "measured": ["Measured on FeCo (Pm-3m): ordered moment 2.8 μB (for Fe, ordered alloy, approximate, neutron diffraction and magnetization).", "Measured on FeCo (phase not stated): ordered moment 1.8 μB (for Co, same value across Fe-Co alloys, polarized neutron diffraction).", "Measured on FeCo (Pm-3m): ordered moment 2.9 μB (for Fe, ordered alloy, neutron diffraction and magnetometer).", "Measured on FeCo (ordered CsCl type, Pm-3m): ordered moment 1.8 μB (for Co, approximate).", "Measured on FeCo (phase not stated): saturation magnetisation 2.4 T (Permendur, nominal 50% Co 50% Fe).", "Measured on Fe50Co50 (phase not stated): saturation magnetisation 2.5 T (300 K).", "Measured on CoFe (phase not stated): saturation magnetisation 2.45 T (nominal 50% Co binary alloy).", "Measured on Fe0.5Co0.5 (Pm-3m): saturation moment per atom 2.42 μB (magnetization).", "Measured on FeCo (Pm-3m): saturation moment per atom 2.42 μB (ordered alloy).", "Measured on FeCo (CuZn type, Pm-3m): saturation moment per atom 2.35 μB (0 K, ordered state)."], "structure": {"cell": {"a": 2.826, "b": 4.009, "c": 8.038}, "sites": [["Fe", "4e", 0, 0.25, 0.1222], ["Co", "4e", 0, 0.25, 0.6254]], "relaxed_in": "r²SCAN", "starting_structure": "a calculated one from the Alexandria database"}, "ground_state": {"method": "r²SCAN", "program": "dft", "energy_above_hull_meV_per_atom": 54}, "notes_on_the_results": {"notes": ["By their coarse meshes of k-points, the list's energies can be several meV off.", "The polarisation is averaged over about 0.1 eV, and is negative since it favours the minority spin.", "The crystal lies 54 meV per atom above another structure of this formula, a measured one (COD 9004229) in space group Pm-3m.", "This is the lowest state found from 20 collinear starts. The list's distances and energies, per Fe or Co atom, are from rougher runs with fewer k-points, on the structure relaxed from parallel spins. With the two compared states relaxed and with the full k-points, the best other state lies 201 meV per Fe or Co atom higher. The list leaves out further states, from +287 up."]}}